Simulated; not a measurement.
{"formula": "K2AgCl4", "space_group": "P4/mmm", "property": "orbital make-up of the electronic states", "method": {"name": "r²SCAN+rVV10, with Löwdin's projections of the states", "program": "our DFT code", "known_error": "In our tests on 61 crystals, our DFT code and VASP agreed within 0.05 eV on a centre and 1 point on a share nine times in ten, but another choice of orbitals often changes a share by 10 to 60% of itself, and typically moves a centre by 0.1 eV, or by 0.3 for an early metal's d and 0.7 for a metal's p."}, "notes": ["Our DFT code projects the states on free atoms' orbitals, made orthogonal by Löwdin's method, and our own script averages over energy, so counts and shares are approximate.", "A shell's centre is the mean energy of the middle 80% of its filled states, over all its element's atoms, and its marks are the means around their 10% and 90% points. Its count includes its share of the bonds, so a formally empty shell has one too.", "Energies are from the valence-band top, and states are counted down to −12 eV, or −17 for K 3p and Cl 3p. A shell may have gaps between its marks, so its centre is a mean and needn't be a level. Weight in a distant band can pull a mark far out, and the centre too.", "The shares of the highest filled and the lowest empty state are means over any states that are degenerate with them. Those within 0.3 eV can differ, since a flatter band nearby can outweigh that state.", "The rest of the states lies in shells that aren't named, such as most elements' outer s, or in no orbital, as between the atoms. Most metals' empty p shells aren't projected on, so their neighbours' counts and shares take in part of that weight.", "The remaining notes are on the crystal's structure and ground state.", "Without a U, the gap in r²SCAN+rVV10 of a compound with moments on an open d shell can be several times too narrow.", "r²SCAN+rVV10 can choose the wrong magnetic order, or give one to a crystal that really has none."], "values": {"filled_shells": {"K 3p": {"electrons_per_atom": 6.0, "centre_eV": -12.2, "lower_mark_eV": -12.3, "upper_mark_eV": -12.1}, "Ag 4d": {"electrons_per_atom": 9.5, "centre_eV": -3.75, "lower_mark_eV": -4.8, "upper_mark_eV": -1.8}, "Cl 3p": {"electrons_per_atom": 5.6, "centre_eV": -2.17, "lower_mark_eV": -4.0, "upper_mark_eV": -1.3}}, "shares_within_0.3_eV_of_the_valence_band_top_percent": {"Cl 3p": 70, "Ag 4d": 28, "the rest": 2}, "shares_within_0.3_eV_of_the_conduction_band_bottom_percent": {"Cl 3p": 66, "Ag 4d": 33, "the rest": 2}, "shares_of_the_highest_filled_state_percent": {"Cl 3p": 72, "Ag 4d": 27, "the rest": 1}, "shares_of_the_lowest_empty_state_percent": {"Cl 3p": 65, "Ag 4d": 33, "the rest": 2}}, "structure": {"cell": {"a": 7.179, "c": 3.942}, "sites": [["K", "2e", 0, 0.5, 0.5], ["Ag", "1a", 0, 0, 0], ["Cl", "4j", 0.2397, 0.2397, 0]], "relaxed_in": "r²SCAN+rVV10", "starting_structure": "a calculated one, made by putting other elements into a structure from the Materials Project or the Crystallography Open Database and relaxing it with the learned potential PET-OMat"}, "ground_state": {"method": "r²SCAN+rVV10", "program": "our DFT code", "energy_above_hull_meV_per_atom": 33, "magnetic_order": "antiferromagnetic"}, "notes_on_the_results": {"notes": ["The highest energy at which K 3p holds most of the states is −12.05 eV, and the next band begins 6.70 eV above that."]}, "run_times": {"this_property": ["Our DFT code, r²SCAN+rVV10 single point with density of states (14 atoms, 5×5×5 k-mesh, 9×9×9 k-mesh for the density of states, spin-polarised): 36 s on 16 vCPUs (Intel Xeon)."]}}